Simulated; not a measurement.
{"step": "Mo((CH3)3CN)2(N(CH3)2)2* → Mo(CH3C(CH2)(CH3)N)((CH3)3CN)(N(CH3)2)2* + H*", "covered_by": "(CH3)3CN*, 2 in the cell, or 1.1 a nm²", "face": "Mo(110)", "about": "Part of a network of reactions for the thermal atomic layer deposition of Mo on itself. The slab was cut from the crystal at rev-vdW-DF2's lattice (a = 3.149 Å), and is 6.7 Å thick, with its lowest 50% of atoms held. In rev-vdW-DF2's tests of this slab with Cl, CO and an adatom, a finer k-mesh than the energies' moved an energy of adsorption by up to 0.03 eV (1.5%), a wider cell (where the site was the same) by 0.02 eV (0.8%), and more held layers by 0.02 eV (0.9%), where the percentages are of those energies' mean size. ", "method": "Plane-wave PAW DFT in our DFT code. rev-vdW-DF2 made the structures and vibrations, from starts that learned potentials proposed, and r²SCAN+rVV10, optB88-vdW and RPBE are single points on those structures. optB88-vdW is close kin to rev-vdW-DF2, so their agreement shows little. RPBE has no dispersion, so it binds large fragments too weakly, to the slab and to each other. A star marks what is adsorbed. Energies are electronic, with no zero-point energy unless they say so. PET-MAD ran with D3 dispersion. The slab is Mo100, with its lowest 50 atoms held, in a cell of 1.75 nm² by 25 Å, with a dipole correction. Its k-mesh is 2×2 shifted for structures and 3×3 for energies, which are extrapolated from a Gaussian smearing of 0.2 eV. Each energy had a search for lower electronic states. rev-vdW-DF2's also tested for a magnet, and the other methods have spin only where it found one. In a bond or a structure the slab's atoms are marked (s) and the layer's (l), and z is from the slab's highest atom under the layer alone. Atoms count as bonded within 1.22 times the sum of their covalent radii plus 0.1 Å, and hollows of different stacking aren't told apart. Wavenumbers are with the slab held still, so by the reduced mass the stretch of a bond to one of its atoms is too low, by up to about half where that atom is much the lighter. The layer is held still too, so the stretch of a heavy atom's bond to one of its light atoms can be several times too low. The layer's copies are spectators, and whatever the equation names is added to them. Every structure has that same count, which stay whole on the slab but are arranged anew, and its energy is taken against the layer alone, as its own search arranged it, which needn't be the lowest way. What is added can squeeze the spectators into the rest of a small cell, which can cost more than on a wide face at this coverage. Only a metal atom that is added, bare or in a complex, may bond to spectators, and not if one of its ligands is their like. Any other bond to one counts as another species, and so as another step. Whether such a layer would form, or last at a process's temperature, isn't tested here. Each reactant and product is at its lowest found, in a cell of its own with the whole layer. But Mo((CH3)3CN)2(N(CH3)2)2* was sought by landing the free molecule, so a lower form may lie behind a barrier. A path may pass through such a form, and the values still count from the given one.", "the_layer_alone_in_rev-vdW-DF2": {"copies_by_their_bonds": {"N to 3 Mo": 2}}, "search": "The learned potential PET-MAD began 18 scans and 40 guesses with the bonds half made, tried tops in 64 further arrangements of the spectators, and refined the lowest. DFT tried 4 of its lowest paths, and a lower one may exist. Moves between sites, of the spectators too, are taken to be faster than the step.", "known_errors": ["Against 15 barriers of small molecules on Ru, Rh, Ir and NiAl, derived from measurements (three are those of functionals that match molecular beams, one of them RPBE), the mean absolute error was 0.41 eV (46% of the mean size) in rev-vdW-DF2, 0.50 (55%) in r²SCAN+rVV10, 0.35 (39%) in optB88-vdW and 0.16 (18%) in RPBE. On average rev-vdW-DF2 put the 7 from the gas 0.56 eV (77%) too low, the 5 splittings on the surface 0.29 eV (31%) too low and the 3 recombinations 0.28 eV (22%) too high. In rev-vdW-DF2, 29 differences between them of over 0.2 eV (0.87 on average) were 58% off, and 86% had the right sign. So rev-vdW-DF2 missed our pass mark (0.2 eV and 25%, with differences under 50% off and 85% right in sign). RPBE met it. Trends between faces are barely tested. No measured case had a halogen, a precursor or a large ligand, or was on Mo or a silicide.", "In all 26 whole reactions that were checked against tabulated enthalpies (of metal halides, carbonyls and RuO₄), all four methods put the way from the gaseous precursor to the film too far uphill, by a mean 1.6 to 1.9 eV a molecule (47% to 57% of the mean size). Their spread doesn't show this error, and how it's shared among the steps is unknown.", "That check is of clean faces. Among spectators only two values were checked, water's binding among O on Ru and CO's barrier to burning among O on Rh (with 0.44 of a layer, against the measured 0.5), and the mean absolute error was 0.18 eV (20% of the mean size) in rev-vdW-DF2, 0.33 (37%) in r²SCAN+rVV10, 0.18 (21%) in optB88-vdW and 0.27 (30%) in RPBE. These are too few for a pass.", "A lower arrangement may exist. A fragment that is no step's reactant has seldom had such a start.", "Of 161 random states and tops on covered faces, a search twice as long from another seed found one lower by over 0.1 eV for 29 (18%), by 1.12 eV at most, and only a higher one for 25. It found one for 1 of the 2 that had none.", "In 14 random cases with no spin in the narrower cells, VASP's r²SCAN+rVV10 gave the saddles' heights over their two ends within 0.008 eV of this program's on average (1.0% of their mean size), and 0.04 eV at worst."], "outcome": "The top is a saddle that was converged on DFT's forces, with a negative curvature along its mode. DFT relaxations from its two sides gave the structures before and after it. Those could stop at 0.05 eV/Å, so either may be a shelf and no true minimum.", "top_above_the_reactants_eV": {"covered": {"rev-vdW-DF2": 0.82, "r²SCAN+rVV10": 0.86, "optB88-vdW": 0.92, "RPBE": 0.96, "range": "0.14 eV, 16% of their mean size (0.10 eV without RPBE)"}, "clean": {"rev-vdW-DF2": 0.76, "r²SCAN+rVV10": 0.8, "optB88-vdW": 0.86, "RPBE": 0.95}}, "top_above_the_free_molecule_eV": {"covered": {"rev-vdW-DF2": -3.44, "r²SCAN+rVV10": -3.99, "optB88-vdW": -3.43, "RPBE": 1.54, "range": "5.53 eV, 178% of their mean size (0.56 eV without RPBE)", "signs": "differ, but only by RPBE's"}, "clean": {"rev-vdW-DF2": -3.92, "r²SCAN+rVV10": -4.48, "optB88-vdW": -3.82, "RPBE": 0.51}}, "rise_of_the_top_from_the_clean_face_eV": {"rev-vdW-DF2": 0.48, "r²SCAN+rVV10": 0.48, "optB88-vdW": 0.4, "RPBE": 1.02, "range": "0.62 eV, 104% of their mean size (0.08 eV without RPBE)", "signs": "agree"}, "entrance": "PET-MAD pressed the molecule through the layer onto the slab and lifted it off in several ways, and DFT relaxed only the highest point of the lowest one or two, with the height of its centre held and springs that keep its bonds from stretching far, which can raise it. A point whose layer then moved by over 0.8 Å is passed over, so the easiest way in may be lower. It lay 6.7 Å from the slab, and at -0.13 eV against the free molecule in rev-vdW-DF2. So no clear barrier over the gas was seen, but the potential may hide one further in.", "rates": {"about": "By transition-state theory, at kT/h over the highest in free energy of the top and the two sides, with no tunnelling, diffusion or count of equivalent paths. Where two fragments meet, a constant is per site, and is to be multiplied by both coverages. The adsorbate's atoms vibrate harmonically on a rigid slab, with imaginary modes and those under 50 cm⁻¹ raised to that, which understates the entropy of what is loosely bound. They leave out the layer's own vibrations and the entropy of its arrangements. The products apart have no energy here, so no rise to them is counted.", "°C": [200, 300, 400], "forward": {"rev-vdW-DF2_zero_point_change_to_the_top_eV": -0.18, "rev-vdW-DF2_prefactor_over_the_top_at_300_°C_per_s": "3.2e+12", "log10_rate_constant_per_s": {"rev-vdW-DF2": [5.6, 6.8, 7.7], "r²SCAN+rVV10": [5.1, 6.5, 7.4], "optB88-vdW": [4.5, 6.0, 7.0], "RPBE": [4.0, 5.6, 6.7], "range": [1.6, 1.2, 1.0], "range_without_RPBE": [1.1, 0.8, 0.7]}}, "from_the_gas": {"about": "Of an ideal gas that is trapped at every collision, and then either leaves or takes this step, on 15 sites a nm². It assumes a free way to where the path begins, which may be a ready hole in the layer, so the real chance may be orders of magnitude lower.", "collisions_per_site_and_s_at_10_Pa": [4500.0, 4100.0, 3700.0], "log10_chance_per_collision_if_the_way_in_is_free": {"rev-vdW-DF2": [0.0, 0.0, 0.0], "r²SCAN+rVV10": [0.0, 0.0, 0.0], "optB88-vdW": [0.0, 0.0, 0.0], "RPBE": [-26.4, -23.9, -22.1], "range": [26.4, 23.9, 22.1], "range_without_RPBE": [0.0, 0.0, 0.0]}}}, "in_rev-vdW-DF2": {"apart": {"Mo((CH3)3CN)2(N(CH3)2)2*": "Mo to 4 Mo; N to 1 Mo (×4)"}, "along_the_path": {"before": {"eV_against_the_top_on_the_structures_mesh": -0.82, "parting_C2–H4_Å": 1.11, "bonded": "Mo to 4 Mo; N to 1 Mo (×4)"}, "top": {"eV_against_the_top_on_the_structures_mesh": 0.0, "parting_C2–H4_Å": 1.57, "bonded": "Mo to 4 Mo; C to 1 Mo; H to 1 Mo; N to 1 Mo (×4)"}, "after": {"eV_against_the_top_on_the_structures_mesh": -0.58, "parting_C2–H4_Å": 2.39, "bonded": "Mo to 4 Mo; C to 1 Mo; H to 3 Mo; N to 1 Mo (×4)"}}, "at_the_top": {"bonds_to_the_slab_Å": {"Mo1–Mo(s)": [2.67, 2.67, 2.8, 2.85], "C2–Mo(s)": [2.46], "H4–Mo(s)": [1.85], "N15–Mo(s)": [1.98], "N29–Mo(s)": [1.98], "N34–Mo(s)": [2.22], "N43–Mo(s)": [2.21]}, "own_bonds_Å": {"C2–C6": 1.55, "C6–C7": 1.55, "C6–C11": 1.54, "Mo1–N15": 2.04, "C6–N15": 1.47, "C16–C20": 1.54, "C20–C21": 1.54, "C20–C25": 1.54, "Mo1–N29": 2.05, "C20–N29": 1.49, "Mo1–N34": 2.2, "C30–N34": 1.45, "N34–C35": 1.46, "Mo1–N43": 2.19, "C39–N43": 1.46, "N43–C44": 1.46}, "bader_charge_e": -1.96, "bader_charges_e": {"Mo1": 1.22, "C2": -0.22, "C6": 0.36, "C7": 0.02, "C11": 0.01, "N15": -1.13, "C16": 0.02, "C20": 0.35, "C21": 0.02, "C25": 0.01, "N29": -1.12, "C30": 0.25, "N34": -1.1, "C35": 0.28, "C39": 0.29, "N43": -1.1, "C44": 0.27}, "work_function_eV": {"the_layer_alone": 4.17, "with_it": 3.31}, "wavenumbers_cm-1": "1109i 67 82 84 98 100 122 129 137 145 158 170 175 177 194 204 211 218 239 252 257 259 261 262 279 284 288 290 294 306 315 322 343 350 371 373 393 406 413 427 441 492 495 504 513 525 532 536 550 580 682 764 785 883 884 889 890 912 917 931 938 942 954 994 996 1000 1001 1005 1039 1053 1059 1089 1106 1114 1117 1125 1144 1152 1166 1169 1171 1176 1187 1323 1326 1328 1333 1348 1353 1355 1367 1377 1387 1388 1394 1401 1405 1406 1410 1417 1418 1420 1426 1430 1436 1436 1443 1444 1460 1467 1477 1572 2512 2759 2785 2795 2844 2849 2850 2857 2871 2904 2906 2909 2909 2912 2917 2926 2945 2978 2981 2987 2988 2990 2992 3001 3002 3043 3056 3057 3058", "to_the_nearest_spectators_Å": ["H14–H(l) 2.05", "H24–H(l) 2.20"], "structure_Å": "Mo1 0.00 0.00 2.08; C2 -2.76 3.38 2.56; H3 -3.54 3.87 3.16; H4 -3.82 3.08 1.44; H5 -1.89 4.05 2.60; C6 -2.45 1.98 3.14; C7 -1.71 2.09 4.49; H8 -1.50 1.08 4.89; H9 -2.34 2.62 5.23; H10 -0.77 2.64 4.41; C11 -3.78 1.27 3.46; H12 -3.61 0.31 3.98; H13 -4.37 1.06 2.55; H14 -4.38 1.90 4.12; N15 -1.65 1.20 2.18; C16 3.75 -1.11 3.70; H17 3.84 -0.04 3.90; H18 4.29 -1.33 2.76; H19 4.27 -1.64 4.52; C20 2.29 -1.59 3.60; C21 2.32 -3.13 3.73; H22 1.33 -3.55 3.96; H23 3.00 -3.42 4.54; H24 2.68 -3.58 2.79; C25 1.47 -0.99 4.75; H26 1.90 -1.28 5.73; H27 0.43 -1.35 4.73; H28 1.47 0.11 4.70; N29 1.67 -1.17 2.32; C30 0.74 3.11 2.44; H31 0.87 3.40 3.51; H32 -0.33 3.17 2.20; H33 1.31 3.92 1.88; N34 1.27 1.80 2.12; C35 2.64 1.78 2.60; H36 2.70 1.80 3.71; H37 3.20 2.68 2.24; H38 3.17 0.88 2.25; C39 -0.77 -3.07 2.64; H40 0.24 -3.27 2.26; H41 -1.46 -3.89 2.32; H42 -0.74 -3.10 3.75; N43 -1.26 -1.78 2.15; C44 -2.65 -1.69 2.60; H45 -2.72 -1.63 3.71; H46 -3.13 -0.79 2.19; H47 -3.22 -2.60 2.30; Mo(s) -1.70 1.16 0.20; Mo(s) -0.89 -1.43 0.00; Mo(s) 1.03 1.28 -0.02; Mo(s) 1.83 -1.32 0.35; Mo(s) -2.70 3.76 0.13; H(l) -5.72 2.97 3.01; H(l) 4.71 -4.42 2.92"}}, "notes": ["In RPBE the reactant lies above the free molecule at this structure, so barriers and rates from that state mean little there."], "doubts": ["Some of these results are doubtful; see the notes after them."], "notes_on_the_results": {"doubts": ["In rev-vdW-DF2 1 of 3 starts of Mo((CH3)3CN)2(N(CH3)2)2* didn't stay as they were. The lowest of those became Mo((CH3)3CN)2(N(CH3)2)* + N(CH3)2*, 0.20 eV above the given state, which may be short-lived."]}, "run_times": ["a search for a fragment's layers with the learned potential PET-MAD (226 atoms): 4,236 s on 16 vCPUs (AMD EPYC).", "anneals by molecular dynamics, and relaxations with a learned potential, and not DFT (128 atoms): 125 s on one shared H100.", "relaxations with a learned potential, and not DFT (128 atoms): 2 s on one shared H100.", "rev-vdW-DF2 relaxation of a slab in our DFT code, 4 runs (128 atoms): 270 to 536 s each on 16 vCPUs (AMD EPYC).", "rev-vdW-DF2 single point on a slab in our DFT code, with a search for lower electronic states, 2 runs (128 atoms): 205 to 520 s each on 16 vCPUs (AMD EPYC, Intel Xeon).", "a search for a fragment's poses with the learned potential PET-MAD (147 atoms): 1,526 s on 16 vCPUs (AMD EPYC).", "a search for a step's saddles with the learned potential PET-MAD, 2 runs (147 to 175 atoms): 1,020 to 2,672 s each on 16 vCPUs (AMD EPYC).", "a search for a fragment's poses among spectators with the learned potential PET-MAD (175 atoms): 2,933 s on 16 vCPUs (AMD EPYC).", "rev-vdW-DF2 search for a saddle and its ends in our DFT code, with the learned potential PET-MAD choosing the steps (175 atoms): 3,117 s on 16 vCPUs (AMD EPYC).", "r²SCAN+rVV10 single point on a slab in our DFT code, with a search for lower electronic states, 2 runs (128 to 175 atoms): 260 to 361 s each on 16 vCPUs (AMD EPYC).", "optB88-vdW single point on a slab in our DFT code, with a search for lower electronic states, 2 runs (128 to 175 atoms): 129 to 252 s each on 16 vCPUs (AMD EPYC, Intel Xeon).", "RPBE single point on a slab in our DFT code, with a search for lower electronic states, 2 runs (128 to 175 atoms): 81 to 94 s each on 16 vCPUs (AMD EPYC).", "a run of our DFT code that needed more memory (175 atoms): 326 s on 16 vCPUs (AMD EPYC).", "rev-vdW-DF2 single point on a slab in our DFT code, with a search for lower electronic states (175 atoms): 372 s on 32 vCPUs (AMD EPYC).", "rev-vdW-DF2 force constants of an adsorbate by finite differences in our DFT code, 8 runs (175 atoms): 1,155 to 6,091 s each on 16 vCPUs (AMD EPYC, Intel Xeon)."]}